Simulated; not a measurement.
{"formula": "LaHf5", "space_group": "P-62m", "property": "orbital make-up of the electronic states", "method": {"name": "r²SCAN, with Löwdin's projections of the states", "program": "our DFT code", "known_error": "In our tests on 61 crystals, our DFT code and VASP agreed within 0.05 eV on a centre and 1 point on a share nine times in ten, but another choice of orbitals often changes a share by 10 to 60% of itself, and typically moves a centre by 0.1 eV, or by 0.3 for an early metal's d and 0.7 for a metal's p."}, "notes": ["Our DFT code projects the states on free atoms' orbitals, made orthogonal by Löwdin's method, and our own script averages over energy, so counts and shares are approximate.", "A shell's centre is the mean energy of the middle 80% of its filled states, over all its element's atoms, and its marks are the means around their 10% and 90% points. Its count includes its share of the bonds, so a formally empty shell has one too.", "Energies are from the Fermi level, and states are counted down to −12 eV, or −17 for La 5d and Hf 5d. A shell may have gaps between its marks, so its centre is a mean and needn't be a level. Weight in a distant band can pull a mark far out, and the centre too.", "Densities of states are of both spins, and are converged to about 5%, except beside narrow peaks and in dips. Those at the Fermi level are averaged over about 0.1 eV, so beside a steep edge they take in its tail.", "The rest of the states lies in shells that aren't named, such as most elements' outer s, or in no orbital, as between the atoms. Most metals' empty p shells aren't projected on, so their neighbours' counts and shares take in part of that weight.", "The d shell of La is wide enough to take in part of the neighbours' states, so its weight in the filled states and at the Fermi level can be too high.", "The f shell of La is empty in the free atom, so its count is mixed in from other states, and its weight in the filled states and at the Fermi level depends much on the projection.", "These states are calculated without spin–orbit coupling, which would split Hf 5d."], "values": {"filled_shells": {"La 5d": {"electrons_per_atom": 2.7, "centre_eV": -1.81, "lower_mark_eV": -3.6, "upper_mark_eV": -0.5}, "La 4f": {"electrons_per_atom": 0.2, "centre_eV": -0.81, "lower_mark_eV": -2.1, "upper_mark_eV": -0.1}, "Hf 5d": {"electrons_per_atom": 3.0, "centre_eV": -1.43, "lower_mark_eV": -3.2, "upper_mark_eV": -0.3}}, "states_at_the_fermi_level_per_eV_per_atom": 0.86, "mean_states_per_eV_per_atom_in_ranges_from_the_fermi_level": {"−1.5 to 0 eV": 1.18, "−0.3 to 0 eV": 0.83, "0 to 0.3 eV": 0.87, "0 to 1.5 eV": 1.14}, "shares_at_the_fermi_level_percent": {"Hf 5d": 77, "La 5d": 9, "La 4f": 2, "the rest": 12}, "states_at_the_fermi_level_per_eV_per_atom_of_its_element": {"La 5d": 0.48, "La 4f": 0.12, "Hf 5d": 0.79}}, "structure": {"cell": {"a": 5.683, "c": 5.206}, "sites": [["La", "1a", 0, 0, 0], ["Hf", "2c", "1/3", "2/3", 0], ["Hf", "3g", 0.3661, 0, 0.5]], "relaxed_in": "r²SCAN", "starting_structure": "a calculated one from the Open Quantum Materials Database"}, "ground_state": {"method": "r²SCAN", "program": "our DFT code", "energy_above_hull_meV_per_atom": 160, "magnetic_order": "none"}, "notes_on_the_results": {"notes": ["Within 1.5 eV of the Fermi level the density of states, per eV and atom and averaged over about 0.1 eV, is highest (1.65) at −0.90 eV. It stays above half of that from −1.08 to +1.23 eV. Within 1.5 eV of the Fermi level it is lowest (0.71) at −1.15 eV."]}, "run_times": {"this_property": ["Our DFT code, r²SCAN single point with density of states (6 atoms, 7×7×7 k-mesh, 2,548-point k-mesh for the density of states): 3.5 min on 4 vCPUs (Intel Xeon)."]}}